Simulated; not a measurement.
{"formula": "BaPdAgIn", "space_group": "R3m", "property": "plasma frequency and Fermi velocity", "method": {"name": "r²SCAN", "program": "The DFT code and BoltzTraP2 26.3.1", "known_error": "In our tests on 28 metals, its plasma frequencies missed the measured ones by 13% in the median and were mostly too high, most of all in the magnets Fe and FeSn, at 1.7 and 2.6 times the measured."}, "notes": ["BoltzTraP2 interpolated the bands from 196 irreducible k-points. The sums over the Fermi surface are at 300 K, without spin–orbit coupling. The plasma frequency is Drude's, unscreened. All electrons are taken to have one mean free path λ, which isn't calculated. Correlations that make electrons heavier are left out."], "structure": {"cell": {"a": 4.754, "c": 16.795}, "sites": [["Ba", "3a", 0, 0, 0], ["Pd", "3a", 0, 0, 0.1926], ["Ag", "3a", 0, 0, 0.8036], ["In", "3a", 0, 0, 0.5126]], "relaxed_in": "r²SCAN", "starting_structure": "a calculated one from the Alexandria database"}, "values": {"plasma_frequency_eV": 4.94, "rms_fermi_velocity_1e5_m_per_s": 7.08, "resistivity_times_mean_free_path_1e-16_ohm_m2": 15.8, "lowest_plasma_frequency_eV": 2.44, "highest_plasma_frequency_eV": 5.79, "resistivity_times_mean_free_path_along_best_axis_1e-16_ohm_m2": 12.1, "resistivity_times_mean_free_path_along_worst_axis_1e-16_ohm_m2": 41.2}, "ground_state": {"method": "r²SCAN", "program": "dft", "energy_above_hull_meV_per_atom": 40, "magnetic_order": "none"}, "notes_on_the_results": {"notes": ["The plasma frequency is 5.79 eV in the ab plane and 2.44 along c, with a root mean square of 4.94. On their own k-mesh, these sums have 0.51 states per eV and atom at the Fermi level.", "The resistivity times λ is 12.1 × 10⁻¹⁶ Ω m² in the ab plane and 41.2 along c, with a harmonic mean of 15.8."]}, "run_times": {"this_property": ["r²SCAN single point with band energies, 3 runs (4 atoms, 448 k-points): from 17 s (bands at 80 k-points) to 31 s (bands at 320 k-points) on 4 vCPUs, summing to 75 s.", "BoltzTraP2, band interpolation and Boltzmann transport, 2 runs (4 atoms, 4 bands): 9 s (80 irreducible k-points) and 9 s (196 irreducible k-points) on 4 vCPUs (Intel Xeon).", "Together these used 6.2 vCPU-minutes."]}}